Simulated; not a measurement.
{"formula": "Sr5SnSe6", "space_group": "C2/m", "property": "lattice thermal conductivity", "of": {"temperature_K": 600}, "method": {"name": "the phonons' Boltzmann equation with three-phonon, four-phonon and isotope scattering, and wave-like tunnelling between branches, on forces from r²SCAN+rVV10", "program": "The DFT code, phono3py 4.13 and FourPhonon 1.3, with our own scripts for the force constants", "known_error": "In our tests near 300 K, some in PBEsol, crystals that were too anharmonic for this method or had imaginary modes came out at 0.3 to 4 times the measured value."}, "notes": ["The crystal is taken as perfectly ordered, and any mixing of its elements on one kind of site, as in a solid solution, would usually lower the conductivity, and greatly if their masses differ widely.", "An element's sites are numbered in the order in which the structure lists them.", "Wavevectors q are in the reciprocal axes of the conventional cell. After ≡ comes the shortest equivalent one.", "The values leave out spin–orbit coupling.", "The remaining notes are on the crystal's structure and ground state.", "The gap in r²SCAN+rVV10 is typically 20 to 30% too narrow, by our tests."], "caution": "Some of these results are doubtful; see the notes after them.", "structure": {"cell": {"a": 7.608, "b": 13.177, "c": 7.607, "beta": 109.46}, "sites": [["Sr", "2a", 0, 0, 0], ["Sr", "4g", 0, 0.3343, 0], ["Sr", "4h", 0, 0.1669, 0.5], ["Sn", "2d", 0, 0.5, 0.5], ["Se", "4i", 0.2522, 0, 0.7477], ["Se", "8j", 0.2479, 0.3349, 0.7483]], "relaxed_in": "r²SCAN+rVV10", "starting_structure": "a calculated one from the Alexandria database"}, "values": {"conductivity_W_per_m_K": null}, "ground_state": {"method": "r²SCAN+rVV10", "program": "dft", "energy_above_hull_meV_per_atom": 24, "magnetic_order": "none"}, "notes_on_the_results": {"notes": ["The conductivity isn't settled, since at 600 K the calculated widths of its phonons are on average 8.4% of their frequencies, and we trust this perturbation theory only up to 8%. Without four-phonon scattering, whose calculated rates are unsure once they are so high, the mean width would be 4.3%. The fitted force constants give no imaginary phonon.", "The solution itself came to 1.61 W/(m K), as a mean over directions. That and the figures below may be far off, and count as no values. In our tests, crystals that were too anharmonic mostly came out at 0.4 to 0.9 times their measured conductivities, but CuI at 4 times. The force constants were fitted to the forces in 118 randomly displaced supercells, with Born charges found by perturbation theory with r²SCAN.", "By direction, the solution came to 1.64 W/(m K) along a, 1.58 along b and 1.63 along c, and its principal values are 1.58, 1.58 and 1.66. The lowest lies along b.", "The heat capacity is 1.37 MJ/(m³ K). In displacements as large as classical thermal motion's, the cubic forces are 28% of the harmonic ones. The strongest bonds set that figure, which says little of a loosely held atom. Over all the modes, most of which carry little heat, the phonons' widths are on average 8.4% of their frequencies, and would be 4.3% without four-phonon scattering. Four-phonon collisions make 28% of the scattering of those that carry the heat.", "Half of the heat is carried by phonons below 43 cm⁻¹, and nine tenths below 133, in a spectrum that reaches 201. Half is carried by free paths of over 9.9 nm, in modes that hold 1.5% of the heat capacity. Half is carried by phonons that are faster than 2.0 km/s, and half by those that live longer than 3.8 ps. These medians follow whichever modes still carry the heat, so more scattering can raise them.", "By frequency, in steps of 20 cm⁻¹ from zero, the shares of the heat are 15, 31, 11, 6, 16, 8, 4, 3 and 4%, with 1% above 180. By branch, counted from the lowest at each wavevector, the first 6 carry 35, 13, 9, 0, 0 and 1%, and the other 30 together 41%.", "These are the 8 modes with the largest shares of the heat on this mesh of 810 wavevectors, each with its number of equivalent wavevectors, its frequency, speed and lifetime, and their joint share: branch 1 at q = (0, 1/5, 0), ×2, 10 cm⁻¹, 2.0 km/s, 120 ps, 2.1%; branch 1 at q = (1/9, 1/5, 0), ×4, 15 cm⁻¹, 2.1 km/s, 59 ps, 2.0%; branch 1 at q = (0, 1/5, 1/9), ×4, 15 cm⁻¹, 2.1 km/s, 57 ps, 1.9%; branch 2 at q = (1/9, 0, −1/9), ×2, 12 cm⁻¹, 2.0 km/s, 89 ps, 1.6%; branch 1 at q = (1/9, 0, −1/9), ×2, 12 cm⁻¹, 2.0 km/s, 87 ps, 1.5%; branch 3 at q = (1/9, 0, 0), ×2, 20 cm⁻¹, 3.9 km/s, 22 ps, 1.5%; branch 3 at q = (0, 0, 1/9), ×2, 20 cm⁻¹, 3.9 km/s, 22 ps, 1.4%; branch 1 at q = (1/9, 1/5, 1/9), ×4, 20 cm⁻¹, 1.9 km/s, 56 ps, 1.3%. The modes nearest Γ also stand for the longer waves that the mesh misses, so their shares, and those of the lowest frequencies, depend on the mesh. The four-phonon rates are sampled at random, so the lifetime and share of a mode that is scattered mostly that way can be far off.", "It would be 48% higher without four-phonon scattering, the same with one isotope of each element, and 1% lower by relaxation times, which treat every collision as resisting the flow. Tunnelling between modes gives 26% of it, or 0.42 W/(m K), which is left out of the shares of the heat above. Our own correction for the longest sound waves, which phono3py's mesh samples poorly, gives 7% of the conductivity. In grains of 100 nm, whose walls scatter every phonon, it is 1.37 W/(m K), or 85% as much. That includes 0.42 W/(m K) of tunnelling, which was calculated again with the walls' scattering added to the modes' widths. Of the heat in those grains, tunnelling aside, half is carried below 70 cm⁻¹ and nine tenths below 142, and the lowest three branches carry 48%. With tunnelling, the conductivity within such a grain is 1.41 W/(m K) along a, 1.33 along b and 1.40 along c. Tunnelling isn't calculated again for the mean values without four-phonon scattering and with one isotope of each element, but is held at 0.42 W/(m K).", "By the fitted force constants, the lowest optical mode at Γ is 58 cm⁻¹, with 61% of its kinetic energy on Sn, 24% on Se (22% on Se2) and 15% on Sr; and the lowest mode of the waves that double the cell, at the zone-boundary point q = (1, 0, 0) ≡ (0, 1, 0), is 49 cm⁻¹, with 57% of its kinetic energy on Sn, 22% on Sr (12% on Sr1) and 21% on Se (11% on Se1). A mode can be low because its atoms are heavy, so these shares needn't show which atom is held most loosely.", "At 600 K its phonons are strongly damped. Heat then also shifts their frequencies, which is left out, and can change the value by a third or more. This cell is nearly made up of copies of a smaller one, whose branches it folds together, so tunnelling's share isn't settled. In our test, on structures that a learned potential relaxed and with its forces, practically pure MgO, Si and AlN in cells of 16 to 64 atoms got 11 to 25% less conductivity than in their own cells, and up to 22% of it counted as tunnelling, against under 1%.", "A separate calculation of its harmonic spectrum, by frozen waves, found no imaginary mode at its own wavevectors."]}, "run_times": {"this_property": ["Drawing of randomly displaced supercells: 1 s on 4 vCPUs (Intel Xeon).", "r²SCAN+rVV10 single point, 122 runs: from 6 s (36 atoms, 6 k-points) to 35 s (60 atoms, 12 k-points) on 16 vCPUs, summing to 34 min.", "r²SCAN DFPT permittivity and Born charges with their ground state (12 atoms, 36 k-points, further k-points of its own for the field's response): 20 s on 16 vCPUs (AMD EPYC).", "phono3py and FourPhonon, phonon Boltzmann transport with three-phonon scattering and randomly sampled four-phonon processes, after a fit of force constants to given forces (12 atoms, 810 three-phonon q-points): 6.9 min on 16 vCPUs (AMD EPYC).", "Together these used 11 vCPU-hours."]}}